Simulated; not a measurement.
{"formula": "VFeRh2", "space_group": "P4/mmm", "property": "optical response and colour of a metal", "method": {"name": "r²SCAN", "program": "dft", "known_error": "In our tests on 21 metals, its reflectance near 633 nm missed the measured one by 4 percentage points in the median, but by 19 to 28 in copper, TiN and AuAl₂, and in an earlier test by 38 in VN."}, "notes": ["The spectrum is that of independent particles, without local fields or spin–orbit coupling. The free electrons' damping isn't calculated, but taken as 0.1 eV. The transitions between bands are smeared by 0.1 eV, and their lifetimes, which would smooth peaks and dips, are left out.", "A reflectance is a flat surface's at normal incidence, and the colour is that of its mirror reflection in daylight. They and ε are means over polarisations. The film is free-standing and has that mean ε, and the sunlight is AM1.5G. The sphere is far smaller than the wavelength, and a value for a range is a mean over photon energy.", "These are the figures of the magnetic order that is given, and can change much with that order. The plasma energy and colour can be far off if the moments are false.", "The lowest plasmon is taken as the first energy at which ε₁ rises through zero with an ε₂ under 2, or under 5 if that zero is sharp. The strongest peak of energy loss can lie far higher. Over 8 eV ε₁ often grazes zero, so the plasmon can be many eV wide, and another zero could have counted. Its energy hasn't been tested against measurement.", "The remaining notes are on the crystal's structure and ground state.", "r²SCAN can give a metal moments that are too large, or that the real one lacks, and can choose the wrong order."], "values": {"unscreened_plasma_energy_of_free_electrons_eV": 5.18, "least_unscreened_plasma_energy_over_polarisations_eV": 4.93, "polarisation_of_plasmon_and_onset": "none, as they are those of the mean ε", "lowest_plasmon_eV": 10.43, "interband_onset_eV": null, "reflectance_percent": {"450 nm": 68, "550 nm": 67, "633 nm": 65, "650 nm": 64}, "permittivity_at_633_nm": {"ε1": 8.0, "ε2": 49}, "interband_ε2": {"0.5 eV": 39, "0.75 eV": 32, "1 eV": 27, "1.25 eV": 33, "1.5 eV": 38, "2 eV": 48, "3 eV": 24, "5 eV": 7.1}, "colour_CIELAB": {"L*": 85, "a*": -1, "b*": -1, "C*": 2}, "sunlight_absorbed_by_an_opaque_piece_percent": 36, "daylight_through_a_10_nm_film_percent": 8, "width_of_hyperbolic_range_eV": 0.0, "absorption_of_a_small_sphere_in_water_um2_per_um3": {"400 to 700 nm": 7.2, "700 to 1350 nm": 2.9}, "mean_interband_ε2_from_800_to_2500_nm": 33}, "structure": {"cell": {"a": 3.86, "c": 3.574}, "sites": [["V", "1a", 0, 0, 0], ["Fe", "1c", 0.5, 0.5, 0], ["Rh", "2e", 0, 0.5, 0.5]], "relaxed_in": "r²SCAN", "starting_structure": "a calculated one from the Alexandria database"}, "ground_state": {"method": "r²SCAN", "program": "dft", "energy_above_hull_meV_per_atom": 0, "magnetic_order": "ferrimagnetic"}, "notes_on_the_results": {"notes": ["The free electrons' plasma energy is 5.18 eV (5.3 across c and 4.9 along c). The mean ε₁ first rises through zero at 0.91 eV, but with an ε₂ of 32 that is too damped to count as a plasmon. The lowest zero that is sharp, or has little loss, is the plasmon at 10.43 eV.", "Up to 8 eV, the mean ε₂ of the transitions between bands has a local peak of 48 at 2.0 eV. It is already over 1 at 0.3 eV, the lowest energy that is looked at, so no onset is given. A clear window, in which it stays under 1 just above the plasmon, is looked for only where the plasmon lies under 5 eV.", "The absorption of a small sphere of it in water has no strong, clear peak between 0.5 and 5 eV, but rises to 62 μm² per μm³ by 5 eV. The sphere's plasmon needs ε₁ near −3.5 and a small ε₂.", "From 0.77 eV to 0.97 eV, ε₁ is negative for one polarisation and positive for another. But to count as hyperbolic it has to be larger in size than ε₂ in both, and no such range is 0.05 eV wide. Within that stretch it comes nearest at 0.84 eV, where ε is −9.6 + 42i across c and 5.8 + 24i along c."]}, "run_times": {"this_property": ["r²SCAN single point with independent-particle optics (4 atoms, 3,744 k-points, 1,872-point k-mesh for the optics, 71 bands, k·p interpolation between the k-points, spin-polarised): 1.8 min on 4 vCPUs (AMD EPYC)."]}}